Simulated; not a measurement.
{"formula": "ZnCoTeO6", "space_group": "P-31c", "property": "band gap", "method": {"name": "HSE06, without phonons or spin–orbit coupling, but for the values that name the coupling", "program": "dft", "known_error": "In our tests on 44 magnetic insulators of 3d metals, HSE06 missed the measured gap, mostly an edge of absorption, by 0.7 eV on average, and was usually too wide."}, "notes": ["Whether the gap is direct is judged in the zone of the magnetic cell, which is twice as large as the crystal's primitive cell and folds its bands.", "Excitations within a partly filled d shell can absorb light far below this gap.", "That is with the moments along c, and is only an estimate, since a magnet's band edges may be other states in the two methods.", "The remaining notes are on the crystal's structure and ground state.", "r²SCAN+U can choose the wrong magnetic order, or give one to a crystal that really has none."], "structure": {"cell": {"a": 4.941, "c": 8.939}, "sites": [["Zn", "2b", 0, 0, 0], ["Co", "2c", "1/3", "2/3", 0.25], ["Te", "2d", "2/3", "1/3", 0.25], ["O", "12i", 0.0088, 0.3588, 0.135]], "relaxed_in": "r²SCAN+U (U = 2.3 eV on Co)", "starting_structure": "a calculated one from the Alexandria database"}, "values": {"band_gap_eV": 2.61, "gap_type": "direct", "least_direct_gap_eV": 2.61, "band_gap_with_spin_orbit_eV": 2.6, "sizes_of_the_largest_moments_within_atomic_spheres_μB": {"Co": 0.98}}, "ground_state": {"method": "r²SCAN+U", "program": "dft", "energy_above_hull_meV_per_atom": 60, "band_gap_eV": 1.42, "band_gap_with_spin_orbit_eV": 1.41, "magnetic_order": "antiferromagnetic"}, "notes_on_the_results": {"notes": ["The gap with spin–orbit coupling is HSE06's, less the 0.01 eV that the coupling takes from the gap in r²SCAN+U on this structure."]}, "run_times": {"this_property": ["HSE06 single point with band energies (36 atoms, 24 k-points, bands at 5 k-points, spin-polarised): 3.8 min on 16 vCPUs (AMD EPYC)."]}}